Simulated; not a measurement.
{"formula": "ZrTiO4", "space_group": "P2_12_12", "property": "electronic permittivity and Born charges", "method": {"name": "HSE06 perturbation theory, with the ions held, on the structure from r²SCAN", "program": "dft", "known_error": "In our tests of HSE06 on 19 crystals without moments, the electronic permittivity was typically 2% from the measured one, and at worst 35% too low."}, "notes": ["The indices and the reflectance, at normal incidence, hold well below the gap and above the vibrations, and the polarisability is by Clausius and Mossotti's relation. A single permittivity is a mean over directions, and the single index and the reflectance follow from the mean electronic permittivity. The principal indices are listed lowest first, and the birefringence is their spread.", "Tensors have x along a and y in the plane of a and b, and a Born tensor is that of the atom at its site's listed position, with a row for each direction of the field. An element's sites are numbered in the structure's order.", "The structure's stability wasn't tested in HSE06.", "The remaining notes are on the crystal's structure and ground state.", "In a wide-gap oxide of Ti, V, Nb, Ta, Mo or W, the gap in r²SCAN is typically 0 to 15% below the measured edge of absorption, by our tests."], "structure": {"cell": {"a": 4.738, "b": 5.096, "c": 5.648}, "sites": [["Zr", "2a", 0, 0, 0.0769], ["Ti", "2b", 0, 0.5, 0.4305], ["O", "4c", 0.2169, 0.6607, 0.1493], ["O", "4c", 0.2381, 0.1772, 0.375]], "relaxed_in": "r²SCAN", "starting_structure": "a calculated one from the Materials Project"}, "values": {"electronic_permittivity": 5.12, "refractive_index": 2.26, "principal_refractive_indices": [2.188, 2.297, 2.303], "birefringence": 0.116, "reflectance_below_the_gap": 0.15, "electronic_polarisability_Å3_per_formula_unit": 9.42, "electronic_permittivity_tensor": [[5.31, 0, 0], [0, 5.27, 0], [0, 0, 4.79]], "born_charges_e": [{"site": "Zr", "mean": 5.65, "tensor": [[5.62, 0.54, 0], [-0.14, 5.75, 0], [0, 0, 5.58]]}, {"site": "Ti", "mean": 5.94, "tensor": [[6.4, 0.26, 0], [0.51, 6.34, 0], [0, 0, 5.08]]}, {"site": "O1", "mean": -2.87, "tensor": [[-2.82, 0.94, 1.18], [0.84, -2.97, 0.29], [1.15, 0.11, -2.81]]}, {"site": "O2", "mean": -2.93, "tensor": [[-3.19, 1.34, -1.28], [1.34, -3.08, 0.21], [-1.14, 0.18, -2.52]]}]}, "measured": ["Measured on ZrTiO4 (Pbcn): refractive index 2.2 (film, at 500 nm)."], "ground_state": {"method": "r²SCAN", "program": "dft", "energy_above_hull_meV_per_atom": 56, "magnetic_order": "none"}, "notes_on_the_results": {"notes": ["The remaining notes are on the crystal's structure and ground state.", "Another structure of this formula, one from Alexandria in space group P2/c, lies 52 meV per atom below the crystal."]}, "run_times": {"this_property": ["HSE06 single point (12 atoms, 3×3×3 k-mesh): 16 s on 16 vCPUs (Intel Xeon).", "HSE06 DFPT permittivity and Born charges with their ground state (12 atoms, 3×3×3 k-mesh, further k-points of its own for the field's response): 32 s on 16 vCPUs (Intel Xeon).", "Together these used 13 vCPU-minutes."]}}